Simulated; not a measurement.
{"formula": "ScAu4Zn2Al", "space_group": "R-3m", "property": "relaxed structure and formation energy", "method": {"name": "r²SCAN", "program": "our DFT code", "known_error": "On alloys and other crystals with few anions or none in our tests, it missed measured formation enthalpies by 0.05 eV per atom and volumes by 1.5% on average. Its competing phases and elements may have used any of our builds. Put on one zero, their energies agreed within 0.13 meV per atom in nine of ten, but about one magnetic run in fifty ended in another state."}, "notes": ["A learned potential took the relaxation's first steps, and DFT finished it. No distortion of lower symmetry was looked for, except any that an order of spins or orbitals brings, so the crystal may be unstable against one.", "The values with spin–orbit coupling rest on a further run, with no atom moved. All the others leave it out. In our tests on six compounds, our DFT code and VASP differed by 0.01 eV per atom on average in the coupling's effect on the formation energy.", "The hull is built from a list of measured and predicted phases of these elements, in the same method. Most of those were relaxed by a learned potential and then loosely by DFT, which in a few left the potential's cell as it was.", "In our tests the cohesive energies of 22 transition metals missed by 0.4 eV per atom on average, and a compound carries its elements' errors in proportion.", "The states at the Fermi level are averaged over about 0.1 eV.", "A label such as Au1 counts that element's sites, in the structure's order.", "The formation energy is relative to hcp Sc (ferromagnetic in r²SCAN, unlike the real metal; the moments lower that metal by about 40 meV per Sc atom), fcc Au, hcp Zn and fcc Al.", "Our list of phases has no other structure of this formula, so none was compared."], "values": {"formation_energy_eV_per_atom": -0.449, "energy_above_hull_meV_per_atom": 74, "cohesive_energy_eV_per_atom": 3.48, "band_gap_eV": 0.0, "states_at_fermi_level_per_eV_per_atom": 0.34, "unenhanced_sommerfeld_coefficient_mJ_per_K2_per_mol_of_atoms": 0.8, "density_g_per_cm3": 12.28, "volume_Å3_per_atom": 16.75, "magnetic_order": "none", "formation_energy_with_spin_orbit_eV_per_atom": -0.467, "band_gap_with_spin_orbit_eV": 0.0, "states_at_fermi_level_with_spin_orbit_per_eV_per_atom": 0.34, "dimensions_of_bonding": 3, "is_polar": false, "nearest_neighbours_Å": {"Au–Al": 2.61, "Au–Zn": 2.65, "Sc–Au": 2.87}, "neighbours": {"Sc": "8 Au (6 at 2.87 and 2 at 2.99 Å) and 6 Zn at 3.15 Å", "Au1": "3 Al at 2.73 Å, 4 Zn (3 at 2.84 and 1 at 2.92 Å), 1 Sc at 2.99 Å and 6 Au at 3.12 Å", "Au2": "1 Al at 2.61 Å, 4 Zn (3 at 2.65 and 1 at 3.04 Å), 3 Sc at 2.87 Å and 3 Au at 3.12 Å", "Zn": "8 Au at 2.65 to 3.04 Å and 3 Sc at 3.15 Å", "Al": "8 Au (2 at 2.61 and 6 at 2.73 Å) [cube]"}, "shortest_distances_of_other_pairs_Å": {"Zn–Al": 3.3}, "lowest_mixture_of_other_formulas": [{"formula": "Au2Zn2Al", "space_group": "P2_1/m", "share_of_atoms": 0.625, "formation_energy_eV_per_atom": -0.313, "structure_is_from": "our own calculations"}, {"formula": "ScAu2", "space_group": "I4/mmm", "share_of_atoms": 0.375, "formation_energy_eV_per_atom": -0.874, "structure_is_from": "the Materials Project"}], "energy_above_that_mixture_meV_per_atom": 74}, "structure": {"cell": {"a": 4.48, "c": 23.123}, "sites": [["Sc", "3a", 0, 0, 0], ["Au", "6c", 0, 0, 0.1291], ["Au", "6c", 0, 0, 0.3869], ["Zn", "6c", 0, 0, 0.2553], ["Al", "3b", 0, 0, 0.5]], "relaxed_in": "r²SCAN", "before_relaxation": {"source": "a calculated one from the Alexandria database", "space_group": "R-3m", "cell": {"a": 4.532, "c": 23.271}, "sites": [["Sc", "3a", 0, 0, 0], ["Au", "6c", 0, 0, 0.1287], ["Au", "6c", 0, 0, 0.3862], ["Zn", "6c", 0, 0, 0.2561], ["Al", "3b", 0, 0, 0.5]]}}, "notes_on_the_results": {"notes": ["No lower state came from starting with parallel or opposed spins."]}, "run_times": {"relaxation_and_ground_state": ["The learned potential PET-MAD, first guess at the structure, which DFT may not use (8 atoms): 11 s on 4 vCPUs (Intel Xeon).", "Our DFT code, r²SCAN single point, 7 runs: from 8 s (8 atoms, 64 k-points, spin-polarised) to 23 s (16 atoms, 128 k-points, spin-polarised, light settings) on 4 vCPUs (AMD EPYC), summing to 98 s.", "Our DFT code, r²SCAN single point, 2 runs (16 atoms, 128 k-points, spin-polarised, light settings): 15 s each on 16 vCPUs (AMD EPYC).", "Our DFT code, r²SCAN relaxation, 2 runs (8 atoms): 9 s (338 k-points, 6 steps) and 18 s (864 k-points, 7 steps) on 16 vCPUs (AMD EPYC).", "Our DFT code, r²SCAN single point with band energies (8 atoms, 392 k-points, bands at 180 k-points): 8 s on 16 vCPUs (AMD EPYC).", "Our DFT code, r²SCAN single point with density of states (8 atoms, 196 k-points, 1,568-point k-mesh for the density of states): 14 s on 4 vCPUs (AMD EPYC).", "Our DFT code, r²SCAN+SOC single point with density of states (8 atoms, 196 k-points, 1,568-point k-mesh for the density of states): 21 s on 16 vCPUs (AMD EPYC).", "Together these used 31 vCPU-minutes."]}}